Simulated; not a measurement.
{"film": "amorphous In–Zn oxide (In:Zn = 1:2)", "defect": "one added H", "method": "Plane-wave PAW DFT in VASP 6.6.1, with the potentials In_d, Ga_d_GW, Zn, O and H, at 450 eV, in a periodic amorphous cell of about 72 metal atoms, made self-consistent at the one k-point (¼, ¼, ¼). Each run begins with a rough one in PBEsol, which in a charged cell gives a BRMIX warning, as it starts from neutral atoms. Every run is a single point at a structure that r²SCAN relaxed in our DFT code, in a cell that a learned potential had quenched. A defect's structure is a minimum from a search about one site. It needn't be the lowest there, nor its charge the stable one. The cell has one defect for about 100 O, and a uniform background cancels any charge. Its O are matched to the perfect film's by the least movement, which also names any vacant site, and a distance from the defect is from the nearest of that site and its H. r²SCAN and LAK are meta-GGAs, and HSE06 is a screened hybrid. A quadrupole coupling, as NMR sees it, is C_Q = eQV_zz/h, where V_zz is the largest principal value in size of the electric field gradient at the nucleus, with the atoms at rest and no spin. η is that tensor's asymmetry, from 0 to 1, and near 1 the sign of C_Q means little. Q is 2.85783 for ²H, −25.58 for ¹⁷O, 772 for ¹¹⁵In, 107 for ⁷¹Ga and 122 for ⁶⁷Zn, in mb (Pyykkö, Mol. Phys. 116, 1328, 2018), the last good to 8%. The cores are frozen, so their polarisation is left out. The atoms described are any H, any hydroxyl's O, the nearest metal to any H on metal and, where electrons are trapped, the nearby metal or pair of metals whose spheres gain most s electrons in r²SCAN. Beside an H, those must also match the metals that hold the electrons in our DFT code. If that leaves no O or no metal, the most changed one is added, which is that within 4 Å whose 1s level the defect moves most, up or down. In, Ga and Zn count as bonded to O within 2.65, 2.35 and 2.5 Å, and to H within 2.45, 2.2 and 2.25, and H to O within 1.3.", "film's_making": "The film is modelled by 7 cubic, periodic and stoichiometric cells of 156 atoms, with no surface and no hydrogen of their own. A learned potential cooled each from a melt, at 10 K/ps from 1,900 to 700 K, at no pressure. 1 more of this film's cells was dropped for beginning to crystallise. r²SCAN relaxed the cells to zero pressure, though a cube keeps a shear stress of about 1 GPa, and aged them: it put a vacancy (neutral, and +2) or a proton at each O, or a hydride beside each metal atom, relaxed, undid that and relaxed again, and kept any form that was over 0.04 eV lower with no O–O or metal–metal bond. A wider search can still find lower ones. A sputtered or ALD film isn't made so, and its structure may differ.", "known_errors": "Against PySCF's r²SCAN with all electrons in 11 small molecules, the gradients at In, Ga and Zn were on average 10 to 12% too small with the usual potentials, and 2 to 4% with semicore ones, which free the next s and p shells. With either they were about 4% too small at O, and 3% too large at H. In four cells of amorphous InGaZnO₄, semicore potentials raised In's by 10%, Ga's by 9% and Zn's by 4%. No value here is corrected for that. In five defects' cells with the usual potentials, a cutoff of 600 eV or four k-points moved an element's in r²SCAN by under 1% on average. No larger cell was tried, and no second code has repeated a film.", "lab_check": "Against seven measured couplings of Zn, Ga and O in crystalline oxides and hydroxides, r²SCAN's median miss was 20%, which misses our bar of 15%, LAK's 20% and HSE06's 18%. r²SCAN's were 20 to 26% too small at three Ga, 43% at the one Zn, and up to 17% too large at three O. With semicore potentials, which we tried afterwards, its median miss was 18%. We found none at In or H, or in a film.", "series": "Quadrupole couplings: added H atoms in amorphous In–Zn oxide (In:Zn = 1:2)", "cell": {"name": "cell 7, site 91", "atoms_with_no_defect": "In24 Zn48 O84", "side_Å": 12.44, "film's_density_g/cm³": 6.17}, "charge": "−1", "hydrogen_is": "a hydroxyl", "atoms_within_4_Å_of_the_defect_or_described_below,_by_their_numbers_in_this_cell,_xyz_in_Å": "H 156: 0.00 0.00 0.00; O 145: 0.85 -0.46 0.19; O 136: -1.41 0.91 -0.03; Zn 65: 0.09 0.62 2.14; Zn 37: 1.86 -0.18 -1.43; Zn 61: -0.48 2.19 -1.19; O 121: -0.81 -1.11 2.25; In 23: 0.22 -2.58 0.70; In 5: -2.44 -0.75 -0.94; O 84: -0.97 -2.28 -1.16; O 131: 0.81 1.27 -2.36; O 94: 1.48 2.17 1.38; Zn 50: -2.44 1.74 1.35; O 91: 1.64 -1.79 -2.58; O 81: 2.23 -2.45 1.40; O 144: -1.02 2.41 2.59; In 9: -0.46 -1.94 -3.20; O 151: 1.55 0.28 3.46; Zn 32: 2.76 -0.94 2.47; O 90: 0.42 3.81 -0.42; Zn 59: -2.63 0.65 -3.17", "about_this_form": ["A wider search in r²SCAN has since found a lower form at this site and charge.", "Its H is bonded as at charge +1, and metals nearby trap the two further electrons. Except in Ga-rich films with no In, such forms nearly always lie over their site's form at +1 in HSE06, even with the Fermi level at the conduction edge.", "The film doesn't go back once this defect is undone, so its changes include a lasting rearrangement."], "nuclei": [{"nucleus": "²H of atom 156", "is": "a hydroxyl's H", "neighbours_(and_how_many_O_each_metal_has)": "nearest O at 0.986 and 1.68 Å; its O has Zn at 1.93 Å (4 O), In at 2.27 Å (7 O), Zn at 2.36 Å (5 O)", "C_Q_MHz": {"r²SCAN": 0.221, "LAK": 0.218, "HSE06": 0.221}, "η": {"r²SCAN": 0.03, "LAK": 0.03, "HSE06": 0.03}}, {"nucleus": "¹⁷O of atom 145", "is": "a hydroxyl's O", "neighbours_(and_how_many_O_each_metal_has)": "Zn at 1.93 Å (4 O), In at 2.27 Å (7 O), Zn at 2.36 Å (5 O); H at 0.986 Å", "from_the_defect_Å": 0.99, "in_the_perfect_film": "Zn at 1.90 Å (4 O), Zn at 2.10 Å (4 O), In at 2.17 Å (6 O), In at 2.18 Å (5 O)", "moved_from_there_Å": 3.17, "in_the_perfect_film_in_r²SCAN": {"C_Q_MHz": 1.53, "η": 0.7}, "C_Q_MHz": {"r²SCAN": -4.58, "LAK": -4.91, "HSE06": -4.59}, "η": {"r²SCAN": 0.61, "LAK": 0.52, "HSE06": 0.63}}, {"nucleus": "¹¹⁵In of atom 5", "is": "a metal with a share of the trapped electrons", "neighbours": "O at 2.10, 2.14 and 2.15 Å; nearest metal Zn at 2.64 Å", "from_the_defect_Å": 2.72, "in_the_perfect_film": "O at 2.09, 2.12, 2.14, 2.18 and 2.22 Å; nearest metal Zn at 3.15 Å", "moved_from_there_Å": 1.05, "s_electrons_gained_in_r²SCAN": 0.15, "in_the_perfect_film_in_r²SCAN": {"C_Q_MHz": 161, "η": 0.27}, "C_Q_MHz": {"r²SCAN": -183, "LAK": -196, "HSE06": -197}, "η": {"r²SCAN": 0.39, "LAK": 0.32, "HSE06": 0.34}}, {"nucleus": "⁶⁷Zn of atom 59", "is": "a metal with a share of the trapped electrons", "neighbours": "O at 1.94, 1.97 and 2.12 Å; nearest metal In at 2.64 Å", "from_the_defect_Å": 4.17, "in_the_perfect_film": "O at 1.90, 1.92, 1.96 and 2.08 Å; nearest metal Zn at 2.92 Å", "moved_from_there_Å": 0.34, "s_electrons_gained_in_r²SCAN": 0.06, "in_the_perfect_film_in_r²SCAN": {"C_Q_MHz": 38.7, "η": 0.13}, "C_Q_MHz": {"r²SCAN": 21.9, "LAK": 22.9, "HSE06": 23.1}, "η": {"r²SCAN": 0.43, "LAK": 0.36, "HSE06": 0.39}}], "other_atoms_within_4_Å": {"columns": "the atom (and its neighbours), its distance from the defect in Å, C_Q in MHz in the perfect film in r²SCAN, the same here in r²SCAN, LAK and HSE06, and η here in r²SCAN", "rows": ["O 136 (InZn2, was InZn3) 1.68 -1.00 3.26 3.13 3.39 0.28", "Zn 65 (5 O, was 4 O) 2.23 42.9 20.5 21.0 20.9 0.78", "Zn 37 (4 O) 2.35 -15.0 -10.3 -10.3 -10.5 0.58", "Zn 61 (4 O) 2.54 -18.9 17.4 17.8 17.6 0.23", "O 121 (InZn3, was In2Zn2) 2.64 2.63 3.15 2.96 3.33 0.75", "In 23 (7 O, was 6 O) 2.68 132 -144 -144 -151 0.44", "O 84 (In3Zn) 2.74 1.53 2.63 2.46 2.73 0.58", "O 131 (Zn4, was InZn2) 2.80 4.47 2.55 2.44 2.62 0.53", "O 94 (In3Zn) 2.97 -0.89 -1.60 -1.50 -1.66 0.46", "Zn 50 (4 O) 3.28 -17.5 -13.9 -14.2 -14.6 0.75", "O 91 (In3Zn) 3.54 -1.27 1.85 -1.75 1.90 0.99", "O 81 (InZn3) 3.60 1.91 -1.79 -1.73 -1.75 0.71", "O 144 (InZn3) 3.68 -1.60 -3.51 -3.35 -3.67 0.44", "In 9 (5 O, was 6 O) 3.77 103 200 196 210 0.41", "O 151 (In2Zn2) 3.80 -1.23 1.39 1.34 1.48 0.32", "Zn 32 (4 O) 3.82 17.8 22.9 23.2 23.2 0.92", "O 90 (In2Zn2) 3.86 2.44 1.92 1.76 2.05 0.74"]}, "run_times": ["r²SCAN ground state, with core levels and field gradients, in VASP, 2 runs (156 to 157 atoms): 516 to 590 s each on 16 vCPUs (AMD EPYC, Intel Xeon).", "LAK ground state, with core levels and field gradients, in VASP (157 atoms): 831 s on 16 vCPUs (AMD EPYC).", "HSE06 ground state, with core levels and field gradients, in VASP (157 atoms): 2,058 s on 16 vCPUs (AMD EPYC)."]}